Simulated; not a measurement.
{"formula": "Zn2GeSiN4", "space_group": "I-42m", "property": "Seebeck coefficient against doping and temperature", "of": {"carriers": "holes"}, "method": {"name": "Boltzmann equation at a constant relaxation time, on r²SCAN's bands with spin–orbit coupling", "program": "The DFT code and BoltzTraP2 26.3.1", "known_error": "In our only tests with gaps over 1 eV in r²SCAN, on three oxides and TiCoSb, whose gaps reach 2.2 eV, it fell short of all 14 measured coefficients, typically by a third."}, "notes": ["BoltzTraP2 interpolated the bands from 146 k-points that symmetry leaves distinct, and misses further points near the edges by about 1 meV.", "Each mass is that of one parabolic band with as many holes and the same conductivity or Seebeck coefficient.", "The values without an axis are for grains of all orientations side by side.", "While one sign of carrier conducts, the coefficient depends on how the relaxation time changes with energy, and not on its length. The second set of values has scattering in proportion to the density of states, which in doped crystals missed measurements by more, nearly always falling short, and sometimes had the wrong sign.", "Doping only moves the Fermi level in the static crystal's bands, which is crude at 10²¹ per cm³. Phonon drag and polarons are left out, and whether the crystal can be so doped or so heated isn't calculated.", "The remaining notes are on the crystal's structure and ground state.", "The gap in r²SCAN is typically 20 to 30% too narrow, by our tests."], "caution": "Some of these results are doubtful; see the notes after them.", "structure": {"cell": {"a": 4.309, "c": 9.227}, "sites": [["Zn", "4d", 0, 0.5, 0.25], ["Ge", "2a", 0, 0, 0], ["Si", "2b", 0, 0, 0.5], ["N", "8i", 0.2383, 0.2383, 0.3919]], "relaxed_in": "r²SCAN", "starting_structure": "a calculated one from the Alexandria database"}, "values": {"net_doping_per_cm3": [1e+18, 1e+19, 1e+20, 1e+21], "seebeck_coefficient_microvolt_per_K": {"300 K": [654, 456, 261, 106], "600 K": [753, 555, 358, 176], "900 K": [805, 607, 409, 218]}, "seebeck_coefficient_with_scattering_by_density_of_states_microvolt_per_K": {"300 K": [608, 410, 214, 51], "600 K": [689, 491, 294, 116], "900 K": [745, 547, 350, 163]}, "seebeck_coefficient_by_axis_microvolt_per_K": {"a": {"300 K": [649, 450, 255, 99], "600 K": [745, 547, 350, 169], "900 K": [798, 600, 402, 212]}, "c": {"300 K": [847, 649, 445, 180], "600 K": [846, 648, 447, 231], "900 K": [862, 663, 464, 259]}}, "conductivity_over_relaxation_time_1e18_per_ohm_m_s": {"300 K": [0.019, 0.19, 1.9, 17], "600 K": [0.017, 0.17, 1.7, 16], "900 K": [0.015, 0.15, 1.5, 14]}, "conductivity_over_relaxation_time_by_axis_1e18_per_ohm_m_s": {"a": {"300 K": [0.028, 0.28, 2.8, 24], "600 K": [0.023, 0.23, 2.3, 21], "900 K": [0.02, 0.2, 2.0, 18]}, "c": {"300 K": [0.0015, 0.015, 0.17, 4.6], "600 K": [0.0041, 0.041, 0.43, 5.4], "900 K": [0.0051, 0.051, 0.52, 5.5]}}, "fermi_level_below_the_valence_band_top_eV": {"300 K": [-0.14, -0.08, -0.01, 0.09], "600 K": [-0.33, -0.21, -0.09, 0.06], "900 K": [-0.54, -0.37, -0.19, 0.01]}, "conductivity_mass_in_electron_masses": {"300 K": [1.5, 1.5, 1.5, 1.6], "600 K": [1.7, 1.7, 1.7, 1.8], "900 K": [1.9, 1.9, 1.9, 2.0]}, "seebeck_mass_in_electron_masses": {"300 K": [3.5, 3.5, 3.5, 3.9], "600 K": [3.7, 3.7, 3.7, 3.9], "900 K": [3.7, 3.7, 3.7, 3.7]}, "highest_power_factor_over_relaxation_time_1e10_W_per_m_K2_s": {"300 K": 20, "600 K": 49, "900 K": 67}, "doping_at_that_power_factor_per_cm3": {"300 K": 1e+21, "600 K": 1e+21, "900 K": 1e+21}, "seebeck_coefficient_at_that_power_factor_microvolt_per_K": {"300 K": 106, "600 K": 176, "900 K": 218}, "gap_of_these_bands_eV": 2.23}, "ground_state": {"method": "r²SCAN", "program": "dft", "energy_above_hull_meV_per_atom": 73, "magnetic_order": "none"}, "notes_on_the_results": {"notes": ["The bands have a gap of 2.23 eV, against a gap of 2.22 eV without spin–orbit coupling.", "Within 0.3 eV of their top, the valence bands have maxima at the zone-boundary point k = (0.5, 0.5, 0) (one valley) and at Γ (one valley, shared by 2 bands, 0.06 eV lower). Here k is in the reciprocal axes of the conventional cell. Valleys with a barrier of under 15 meV between them count as one.", "The highest power factor is sought among the dopings of 10¹⁷ to 10²¹ per cm³ that give the coefficient the carriers' own sign, and leave the Fermi level within 0.5 eV of the gap. At 300, 600 and 900 K it is still rising at one of those limits.", "The remaining notes are on the crystal's structure and ground state.", "Another structure of this formula, one from the Materials Project in space group P2_1, lies 67 meV per atom below the crystal."]}, "run_times": {"this_property": ["r²SCAN+SOC single point with band energies, 2 runs (8 atoms, 128 k-points): 9 s (bands at 50 k-points) and 12 s (bands at 113 k-points) on 16 vCPUs (Intel Xeon).", "r²SCAN+SOC single point with band energies (8 atoms, 128 k-points, bands at 19 k-points): 22 s on 4 vCPUs (Intel Xeon).", "BoltzTraP2, band interpolation and Boltzmann transport (8 atoms, 8 bands, 146 irreducible k-points): 8 s on 4 vCPUs (AMD EPYC).", "BoltzTraP2, band interpolation and search for valleys (8 atoms, 8 bands, 146 irreducible k-points): 3 s on 4 vCPUs (AMD EPYC).", "Together these used 7.8 vCPU-minutes."]}}